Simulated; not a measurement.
{"formula": "Hf2Zr3Rh2", "space_group": "C2/m", "property": "orbital make-up of the electronic states", "method": {"name": "r²SCAN, with Löwdin's projections of the states", "program": "our DFT code", "known_error": "In our tests on 61 crystals, our DFT code and VASP agreed within 0.05 eV on a centre and 1 point on a share nine times in ten, but another choice of orbitals often changes a share by 10 to 60% of itself, and typically moves a centre by 0.1 eV, or by 0.3 for an early metal's d and 0.7 for a metal's p."}, "notes": ["Our DFT code projects the states on free atoms' orbitals, made orthogonal by Löwdin's method, and our own script averages over energy, so counts and shares are approximate.", "A shell's centre is the mean energy of the middle 80% of its filled states, over all its element's atoms, and its marks are the means around their 10% and 90% points. Its count includes its share of the bonds, so a formally empty shell has one too.", "Energies are from the Fermi level, and states are counted down to −12 eV, or −17 for Hf 5d and Zr 4d. A shell may have gaps between its marks, so its centre is a mean and needn't be a level. Weight in a distant band can pull a mark far out, and the centre too.", "Densities of states are of both spins, and are converged to about 5%, except beside narrow peaks and in dips. Those at the Fermi level are averaged over about 0.1 eV, so beside a steep edge they take in its tail.", "The rest of the states lies in shells that aren't named, such as most elements' outer s, or in no orbital, as between the atoms. Most metals' empty p shells aren't projected on, so their neighbours' counts and shares take in part of that weight.", "These states are calculated without spin–orbit coupling, which would split Hf 5d."], "values": {"filled_shells": {"Hf 5d": {"electrons_per_atom": 2.9, "centre_eV": -1.69, "lower_mark_eV": -3.9, "upper_mark_eV": -0.2}, "Zr 4d": {"electrons_per_atom": 3.0, "centre_eV": -1.95, "lower_mark_eV": -4.1, "upper_mark_eV": -0.3}, "Rh 4d": {"electrons_per_atom": 8.3, "centre_eV": -3.33, "lower_mark_eV": -4.2, "upper_mark_eV": -1.9}}, "states_at_the_fermi_level_per_eV_per_atom": 1.18, "mean_states_per_eV_per_atom_in_ranges_from_the_fermi_level": {"−1.5 to 0 eV": 0.93, "−0.3 to 0 eV": 1.21, "0 to 0.3 eV": 0.94, "0 to 1.5 eV": 0.92}, "shares_at_the_fermi_level_percent": {"Zr 4d": 39, "Hf 5d": 36, "Rh 4d": 10, "the rest": 14}, "states_at_the_fermi_level_per_eV_per_atom_of_its_element": {"Hf 5d": 1.49, "Zr 4d": 1.08, "Rh 4d": 0.41}}, "structure": {"cell": {"a": 11.338, "b": 3.287, "c": 8.38, "beta": 113.61}, "sites": [["Hf", "4i", 0.3416, 0, 0.18], ["Zr", "2a", 0, 0, 0], ["Zr", "4i", 0.111, 0, 0.4459], ["Rh", "4i", 0.3316, 0, 0.7685]], "relaxed_in": "r²SCAN", "starting_structure": "a calculated one from the Alexandria database"}, "ground_state": {"method": "r²SCAN", "program": "our DFT code", "energy_above_hull_meV_per_atom": 70, "magnetic_order": "none"}, "notes_on_the_results": {"notes": ["Within 1.5 eV of the Fermi level the density of states, per eV and atom and averaged over about 0.1 eV, is highest (1.24) at −0.10 eV. Within 1.5 eV of the Fermi level it is lowest (0.63) at the lower end of that range."]}, "run_times": {"this_property": ["Our DFT code, r²SCAN single point with density of states (7 atoms, 12×12×12 k-mesh, 22×22×22 k-mesh for the density of states): 2.0 min on 16 vCPUs (AMD EPYC)."]}}